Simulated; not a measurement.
{"property": "adsorption energy", "adsorbate": "Si(nPr)Cl3", "adsorbate_name": "trichloro(propyl)silane", "adsorbate_formula": "C3H7Cl3Si", "surface": "dried amorphous SiO₂, with strained, exposed Si and 1.4 free OH per nm²", "series": ["Adsorption of Si(nPr)Cl3 on amorphous SiO₂, changing how the surface is ended"], "definition": "The energy of the slab with one adsorbate, less those of the relaxed clean slab and the free adsorbate, so that a negative one means binding. It has no zero-point, thermal or spin–orbit term.", "method": "Plane-wave PAW DFT, with a dipole correction and Gaussian smearing of 0.01 eV, extrapolated to none. r²SCAN+rVV10 relaxed the slabs at a cutoff of 570 eV with the Γ point. rev-vdW-DF2, RPBE-D3, HSE06-D3 and ωB97M-V are self-consistent single points on those structures, at 510 eV (570 for ωB97M-V). D3 is the dftd3 library's, with zero damping for RPBE and Becke–Johnson damping for HSE06. The free adsorbate is in a box, at Γ, relaxed from a conformer that the learned potential OrbMol chose. The DFT code's cutoffs are the middle of a smooth edge, and its single points have its search for lower electronic states. The slab's runs have no spin, and that with the adsorbate was tested for a magnetic state.", "slab": "The slab was cut from a glass that the learned potential PET-MAD-S 1.6 quenched from the melt, and that r²SCAN+rVV10 relaxed to zero stress. Its lower part is held, and the cut bonds there are capped with H or OH. That potential chose which silanols to condense, and annealed the top, and r²SCAN+rVV10 then chose among several forms. Its cell has 58 O, 29 Si and 8 H, and one adsorbate on one side, which is 0.69 per nm².", "search": "The learned potential PET-MAD with D3 and another learned potential proposed poses from 240 starts and 48 further moves. DFT took a few steps in 13 trials, and went on to relax 6. The search was for the whole molecule, and didn't look for its reactions, whose products may lie much lower. Starts were put in contact, so a barrier may lie between the gas and a structure here.", "known_errors": "Against 14 measured energies of small molecules on hydroxylated silica, r²SCAN+rVV10 failed our check. It missed them by 0.51 eV on average (95% of their mean), mostly binding too strongly, and changes between like cases by 0.30 eV (326%). The other methods' errors in the energies were 83% in rev-vdW-DF2, 78% in RPBE-D3, 101% in HSE06-D3 and 93% in ωB97M-V. All but one of those cases set a powder against the best site of a small patch of glass, which has deep hollows and strained Si. They leave out additions across a Si–O bond, by a rule made after the first results. On quartz, the one crystal, r²SCAN+rVV10's error was 5%. None of those adsorbates had Cl or Si. In 76 adsorptions of molecules on silicon and, less often, its oxide and nitride, mostly weak ones, the mean differences from our values corrected to CCSD(T) were 8% (0.05 eV) for r²SCAN+rVV10, 10% for rev-vdW-DF2, 12% for ωB97M-V, 15% for RPBE-D3 and 17% for HSE06-D3. In 70 random cases, two searches that were at least as thorough as this one differed by over 0.05 eV in five (by up to 1.2 eV, or about 50%), and in a sixth only one of them found a minimum with the molecule whole. So a lower structure is missed in a few per cent or more. In 25 cases, 1.3 to 2 times the area moved the energy by 0.02 eV on average (1%), and 0.19 at most. In 27 cases on nine crystalline faces, a slab half as thick again moved it by 0.01 eV on average (1%) and 0.08 at most, but on rutile TiO₂(110) the thickness moved it by up to 0.3 eV (12%). ", "notes": ["This is one patch of 1.5 nm² of one glass, whose sites differ from each other and from other patches'. It has strained small rings, and hollows about 5 Å deep. Its two silanols are a vicinal pair, with no hydrogen bond. One top Si is strongly flattened, and may be unusually reactive.", "The energies here count from a higher, metastable form."], "adsorption_energy_eV": {"r²SCAN+rVV10": -0.79, "rev-vdW-DF2": -0.7, "RPBE-D3": -0.74, "HSE06-D3": -0.94, "ωB97M-V": -0.86}, "lower_product_from_another_start": {"about": "So in r²SCAN+rVV10 the whole adsorbate is at best metastable. The barrier to this wasn't calculated and may be high, and other products may lie lower.", "binding": "It is split into C3H7Cl2Si (bonded to the surface's O) and Cl (bonded to the surface's Si). Within the adsorbate 1 Si–Cl bond opened. Within the slab 1 Si–O bond opened."}, "log10_of_the_desorption_rate_per_s": {"about": "Only an estimate, which takes the binding energy for the barrier. Its prefactor of 1e16 per second is assumed, and could be off by two or three powers of ten. Each 0.1 eV of error in the energy is about another, and r²SCAN+rVV10 mostly binds too strongly, so the true rate is probably higher, and may lie outside the range. A reaction may come first.", "150 °C": {"r²SCAN+rVV10": 7, "range_over_the_functionals": [5, 8]}, "300 °C": {"r²SCAN+rVV10": 9, "range_over_the_functionals": [8, 10]}}, "in_r²SCAN+rVV10": {"geometry": {"about": "A bond here is a distance within 0.4 Å of the sum of two covalent radii, or 0.3 Å with H.", "binding": "No atom of it is within bonding distance of the surface. It accepts 1 hydrogen bond.", "hydrogen_bonds_ang": [{"surface O–H···Cl": 2.55}], "height_of_its_lowest_Cl_over_the_outermost_O_ang": -1.31, "its_most_changed_bonds_free_and_adsorbed_ang": {"Si–Cl": [[2.04, 2.06], [2.042, 2.036], [2.041, 2.045]]}, "largest_move_in_the_slab_but_for_H_ang": {"O": 0.19}, "shortest_distance_to_its_periodic_images_ang": 7.04}, "parts_of_the_energy_eV": {"straining_the_slab": 0.03, "straining_the_adsorbate": 0.02, "joining_the_two_in_those_shapes": -0.84}, "rVV10's_term_within_the_whole_eV": -0.53, "bader_charges_e": {"net_on_the_adsorbate's_atoms": 0.03, "at_its_closest_bonds_before_and_after": {"surface H (which had bonds to 1 O)": [0.61, 0.61], "adsorbate Cl (which had bonds to 1 Si)": [-0.78, -0.77]}}, "dipole_of_the_free_adsorbate_debye": 2.16, "shift_of_the_vacuum_level_on_adsorption_eV": -0.04, "other_relaxed_structures": [{"binding": "No atom of it is within bonding distance of the surface. It accepts 1 hydrogen bond.", "energy_from_the_same_zero_eV": -0.76}, {"binding": "No atom of it is within bonding distance of the surface, and it has no ordinary hydrogen bond.", "energy_from_the_same_zero_eV": -0.72}], "structure": {"about": "In Å, from the slab's nearest atom, with z along the outward normal.", "cell_ang": [[12.048, 0.0, 0.0], [-0.184, 12.041, 0.0], [0.0, 0.0, 31.0]], "adsorbate": ["Si 2.06 -0.24 3.45", "C -0.92 -3.25 3.46", "C 0.07 -2.25 4.05", "C 0.89 -1.57 2.95", "H -0.39 -4.04 2.91", "H -1.59 -2.76 2.75", "H -1.52 -3.73 4.23", "H -0.46 -1.49 4.63", "H 0.74 -2.76 4.74", "H 0.21 -1.10 2.22", "H 1.48 -2.30 2.39", "Cl 2.96 0.47 1.74", "Cl 1.19 1.35 4.37", "Cl 3.51 -0.93 4.71"], "nearest_atoms_of_the_slab": ["O 0.00 0.00 0.00", "H 4.64 2.01 2.88", "H -2.28 -0.23 3.34", "O -1.72 0.53 3.16", "O -3.61 -3.03 0.67", "O 1.23 -5.03 0.59", "O 0.31 -2.70 -0.43", "O 4.48 -3.06 2.31", "Si -0.41 -1.31 -0.91", "O -1.27 -4.77 -0.16", "O 5.59 2.13 2.92", "O -3.38 -5.34 1.49", "O 6.11 -0.46 2.60", "Si -4.49 -4.11 1.57", "O 0.89 -7.12 2.21", "O -5.00 -2.89 2.59", "O 2.32 2.49 -1.00", "Si 0.25 -4.34 -0.50", "Si -0.57 1.54 0.08", "O 5.45 -1.66 0.53", "Si 6.49 1.08 2.09", "Si 5.76 -1.98 2.09", "Si 2.02 -6.24 1.36", "O 0.18 2.68 1.00", "O 6.28 1.25 0.47", "O 3.26 -5.50 2.20", "Si -2.30 -5.92 0.36", "O -1.65 3.11 2.71"]}}, "orbital_levels_from_the_vacuum_eV": {"about": "A thin slab's edges differ from a thick crystal's, and may be those of either face. An empty level within 1.2 eV of the vacuum is left out.", "r²SCAN+rVV10": {"clean_slab_over_the_whole_zone": {"highest_filled": -8.0, "lowest_empty": -2.19}, "free_adsorbate": {"highest_filled": -7.87}, "with_the_adsorbate_on_the_mesh": {"highest_filled": -7.95, "lowest_empty": -2.13, "shares_of_those_on_the_adsorbate": [0.0, 0.08]}}, "HSE06": {"clean_slab_over_the_whole_zone": {"highest_filled": -8.93, "lowest_empty": -2.01}, "free_adsorbate": {"highest_filled": -8.51}, "with_the_adsorbate_on_the_mesh": {"highest_filled": -8.65, "lowest_empty": -1.91, "shares_of_those_on_the_adsorbate": [0.96, 0.09]}}}, "runs_below": "They are those on the slab with its adsorbate, and any that ran out of memory. The references' had like inputs, and are left out with their warnings. The first steps were stopped after six on purpose, which the DFT code can call a failure.", "run_times": ["relaxations with a learned potential, and not DFT (109 atoms): 39 s on one shared H100.", "search for poses with the learned potential PET-MAD-S 1.6.0 and D3 (109 atoms): 1,814 s on 16 vCPUs (AMD EPYC).", "r²SCAN+rVV10 first steps from several poses in the DFT code, 4 runs (109 atoms): 207 to 731 s each on 8 vCPUs (AMD EPYC, Intel Xeon).", "r²SCAN+rVV10 relaxation, 6 runs (109 atoms): 51 to 380 s each on 8 vCPUs (AMD EPYC, Intel Xeon).", "r²SCAN+rVV10 single point, 4 runs (109 atoms): 94 to 166 s each on 8 vCPUs (AMD EPYC, Intel Xeon).", "rev-vdW-DF2 and RPBE single points, 2 runs (109 atoms): 44 to 48 s each on 8 vCPUs (AMD EPYC).", "HSE06 single point, 2 runs (109 atoms): 345 to 477 s each on 8 vCPUs (AMD EPYC, Intel Xeon).", "run in the DFT code that needed more memory, 2 runs: 301 to 437 s each on 8 vCPUs (AMD EPYC, Intel Xeon).", "ωB97M-V single point, 2 runs (109 atoms): 333 to 684 s each on 16 vCPUs (AMD EPYC, Intel Xeon)."]}